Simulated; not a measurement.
{"formula": "MnNi6Cu5", "space_group": "P2/m", "property": "magnetic ground state among collinear orders", "method": {"name": "r²SCAN", "program": "dft", "known_error": "On metals of V to Ni other than oxides and halides in our tests, it told rightly whether a magnet has a net moment or is an antiferromagnet in 82 of 96, made strong magnets' net moments 14% too large on average, and gave moments to 13 of 22 that have no magnetic order. Its competing phases and elements may have used any of our builds. Put on one zero, their energies agreed within 0.13 meV per atom in nine of ten, but about one magnetic run in fifty ended in another state."}, "notes": ["The moments are spins alone, and a site's is that within a sphere whose radius is about 0.4 of its atom's shortest bond.", "A label such as Ni1 counts that element's sites, in the structure's order.", "Moments that are too large can reverse the polarisation's sign, as they do in iron.", "In our tests r²SCAN made most magnetic metals' net moments too large, a few by over half. A weak moment can be several times too large, and even a large one may not be real."], "caution": "Some of these results are doubtful; see the notes after them.", "structure": {"cell": {"a": 4.296, "b": 5.056, "c": 6.123, "beta": 91.34}, "sites": [["Mn", "1a", 0, 0, 0], ["Ni", "2j", 0.5, 0.2521, 0], ["Ni", "4o", 0.1644, 0.2511, 0.3345], ["Cu", "1b", 0, 0.5, 0], ["Cu", "2m", 0.3387, 0, 0.6651], ["Cu", "2n", 0.3351, 0.5, 0.6687]], "relaxed_in": "r²SCAN", "starting_structure": "a calculated one from the Alexandria database"}, "values": {"magnetic_order": "ferromagnetic", "kind_of_order_is_decided_in_this_method": true, "net_moment_μB_per_formula_unit": 6.31, "magnetisation_T": 0.55, "site_moments_μB": {"Mn": 3.56, "Ni1": 0.42, "Ni2": 0.48, "Cu1": 0.03, "Cu2": 0.05}, "spin_polarisation_at_fermi_level_percent": -51, "list_of_orders": [{"order": "parallel spins", "energy_meV_per_magnetic_atom": 0}, {"order": "spins opposed in none of the Mn–Mn pairs at 4.30 Å, none at 5.06 Å and half at 6.12 Å", "energy_meV_per_magnetic_atom": 27}, {"order": "spins opposed in none of the Mn–Mn pairs at 4.30 Å, none at 5.06 Å and all at 6.12 Å", "energy_meV_per_magnetic_atom": 54}, {"order": "spins opposed in none of the Mn–Mn pairs at 4.30 Å, all at 5.06 Å and none at 6.12 Å", "energy_meV_per_magnetic_atom": 71}, {"order": "spins opposed in all of the Mn–Mn pairs at 4.30 Å, all at 5.06 Å and none at 6.12 Å", "energy_meV_per_magnetic_atom": 104}]}, "ground_state": {"method": "r²SCAN", "program": "dft", "energy_above_hull_meV_per_atom": 84}, "notes_on_the_results": {"notes": ["By their coarse meshes of k-points, the list's energies can be several meV off.", "The polarisation is averaged over about 0.1 eV, and is negative since it favours the minority spin.", "This is the lowest state found from ten collinear starts. The list's distances and energies, per Mn, are from rougher runs with fewer k-points, on the structure relaxed from parallel spins. With the two compared states relaxed and with the full k-points, the best other state of short period (spins opposed in none of the pairs at 4.30 Å, none at 5.06 Å and all at 6.12 Å) lies 59 meV per Mn higher. An order that turns over less often, as with two layers up and two down, or unevenly, as with one spin in four, lies closer to parallel spins, at +33 meV per Mn with the full k-points, but isn't counted as the best other state. The list leaves out further states, from +88 up."]}}